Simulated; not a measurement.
{"material": "amorphous SiO₂/largely crystalline HfO₂ with an oxide layer of 75% Dy and 25% Ce", "family": "dipole layers between amorphous silica and largely crystalline hafnia", "design": {"dopant": "Ce", "codopant": "Dy", "share": 75}, "added_cations_1e14_per_cm2": {"Ce": 1.81, "Dy": 5.44}, "method": "Learned potentials made this structure. NEP89 quenched the two films, and PET-MAD relaxed them, and then, with every mass set to 25 u, melted the middle of the stack at 5000 K, held it at 3200 K for 4.5 ps, cooled it to 1400 K in 9 ps and then to 100 K, and relaxed it. r²SCAN in our DFT code at 500 eV (PAW, Γ point, dipole correction) then relaxed it for up to 12 steps, towards 0.12 eV/Å. Atoms tagged 0 stayed where the potentials put them, and those tagged 2 moved as one body. The undoped stacks' and crystalline oxides' values were calculated beforehand in our DFT code, with the same PAW files. A threshold shift is the vacuum step of a blank, which is the same stack with a layer of HfO₂, less this stack's. The learned potential is poor for open 4f shells, so it melted Y in place of Dy, and only the DFT relaxation tells the two apart. There Dy is trivalent, with its 4f electrons held in the core, so their levels are left out of the gap.", "check_against_measurements": "This method missed its check: for six elements, differences between mean shifts were 0.32 V off, where 0.25 was allowed and predicting no change gives 0.44. That supports a large change's direction, and not its size. The other quantities are unchecked. No measured shift was compared for Ce. Measured with Dy alone, in other stacks: about −0.25 V from a 1 nm cap, of which an unknown share reached the interface (Van Elshocht et al., Journal of Vacuum Science and Technology B 27, 209, 2009).", "limits": "There is no silicon channel, gate metal or fixed charge, and the layer was put at the interface by hand. The potentials have no explicit long-range electrostatics. PET-MAD's energies favour large dipoles more than r²SCAN's do, so it probably exaggerates differences between layers. The slab's free faces can set its gap. The melt's height is fixed by an assumed volume for each oxide, which the added thickness mostly repeats.", "note": "This is one small glass. Its step scatters from glass to glass by 0.6 to 1.2 V, depending on the layer, so only the mean of many is a prediction. A state's shares are as our DFT code divides it among the atoms, and another division would give other shares.", "caution": "Some of these results are doubtful; see the notes after them.", "zero_of_the_shifts": "The blank only adds HfO₂ to HfO₂, which should shift nothing, yet its vacuum step lies 0.26 ± 0.05 V from that of the stack with no layer, for an unknown cause. So the zero of these shifts is unsure by about that much, and those from the blank were mostly more negative than the measured ones.", "threshold_shift_of_all_cells_V": {"mean": -0.515, "standard_error": 0.065, "cells": 123, "mean_from_the_stack_with_no_layer": -0.246}, "r2SCAN": {"vacuum_step_hafnia_less_silica_eV": -0.496, "slab_gap_eV": 1.8, "highest_filled_state_shares": {"Si": 0.0, "O": 0.95, "Hf": 0.03, "Dy": 0.01, "Ce": 0.01}, "lowest_empty_state_shares": {"Si": 0.0, "O": 0.04, "Hf": 0.0, "Dy": 0.0, "Ce": 0.96}, "threshold_shift_V": -1.044, "largest_force_left_eV_per_angstrom": 0.068, "dopants": {"Ce": {"effective_coordination_number": 4.35, "oxygen_bond_angstrom": 2.205, "share_of_its_oxygens_on_Si": 0.36, "share_of_its_oxygens_on_Hf": 0.45}, "Dy": {"effective_coordination_number": 4.99, "oxygen_bond_angstrom": 2.257, "share_of_its_oxygens_on_Si": 0.38, "share_of_its_oxygens_on_Hf": 0.55}}, "Si_O_Si_bridges": 40, "oxygens_on_one_Si": 15, "O_O_bonds": 0}, "structure_from_the_learned_potentials": {"cell_angstrom": [10.5, 10.5, 30.0], "elements": "Si O Si O O O O Si Si Si O Si Si O O O O O Si O O O Si Si O O Si O O Si Si O Si O O O O O Si O O Si O O O O O Si Si O O O O Si Si O O O O O O Si Si O O O O Si O Si O O O Hf Hf O Hf Hf O Hf Hf O O O O O O O O O Hf Hf Hf O O O O O O O Hf Hf Hf Hf O O O O Hf O O O Hf O O Hf O O O O O Hf O O O O O Hf O O O O Hf O Hf Hf Hf Hf O O O O O Hf Dy Dy Dy Dy O O Ce O O Dy O O O O O O O Ce Dy O O", "tags": "111110010000110110011101010101100001001110000101001011000001110010111011222111211211211111222111121211121212111112122212112122121112111112111221111111111111111111111", "positions_angstrom": [[6.288, 6.415, 9.983], [8.854, 5.911, 14.34], [1.742, 4.497, 10.954], [3.07, 1.275, 12.758], [5.101, 9.918, 11.353], [4.228, 0.771, 6.335], [3.615, 0.023, 8.689], [10.144, 6.246, 10.442], [8.544, 1.323, 6.451], [1.654, 8.799, 6.955], [7.317, 7.693, 6.432], [6.32, 3.353, 6.487], [8.69, 3.557, 11.291], [7.317, 3.418, 10.426], [10.498, 6.438, 8.876], [9.4, 4.786, 10.548], [0.028, 8.509, 13.97], [3.289, 8.769, 6.786], [4.272, 9.977, 7.304], [1.787, 9.883, 15.12], [0.495, 0.625, 12.563], [9.352, 2.106, 11.208], [1.027, 1.058, 6.166], [6.026, 3.113, 9.532], [3.034, 5.487, 8.352], [5.094, 2.003, 10.221], [7.544, 6.204, 7.075], [9.427, 7.441, 11.157], [8.376, 9.32, 8.315], [5.884, 0.764, 11.013], [8.528, 4.256, 14.431], [3.107, 3.1, 7.461], [0.102, 6.146, 7.296], [7.594, 2.522, 5.902], [7.888, 10.376, 6.035], [7.174, 0.475, 10.041], [9.104, 5.886, 6.768], [1.35, 9.315, 8.497], [1.995, 0.355, 11.995], [9.727, 10.372, 10.267], [1.091, 5.96, 11.126], [2.081, 4.222, 7.996], [1.308, 1.248, 7.772], [0.946, 4.78, 6.989], [2.177, 1.953, 5.388], [1.351, 3.572, 12.191], [8.712, 1.345, 8.095], [1.606, 8.731, 13.915], [7.343, 9.203, 7.035], [6.665, 4.953, 6.494], [3.101, 4.443, 16.737], [1.139, 9.95, 5.908], [8.491, 10.329, 12.648], [3.976, 5.544, 9.637], [8.544, 0.18, 9.219], [5.803, 9.532, 7.427], [6.145, 2.661, 7.965], [0.892, 7.412, 6.647], [7.179, 6.339, 8.653], [9.452, 3.586, 15.591], [1.485, 3.807, 9.472], [9.582, 0.591, 11.74], [2.012, 0.276, 8.883], [4.918, 3.121, 5.65], [3.338, 4.896, 10.947], [10.025, 1.533, 5.806], [1.905, 0.668, 10.423], [8.949, 6.694, 15.818], [5.438, 4.712, 9.556], [3.613, 2.255, 6.161], [4.736, 6.972, 9.765], [2.317, 9.311, 12.488], [2.08, 9.755, 22.763], [9.086, 8.084, 23.893], [0.347, 5.647, 22.285], [1.786, 7.042, 18.33], [9.107, 2.737, 21.638], [2.483, 2.903, 13.682], [9.096, 4.657, 22.791], [2.176, 2.802, 17.396], [5.574, 7.784, 20.14], [7.337, 6.838, 24.021], [2.257, 2.031, 15.494], [7.39, 1.206, 21.485], [5.585, 1.691, 23.468], [0.448, 9.05, 20.556], [8.821, 4.473, 18.459], [5.906, 4.14, 17.695], [10.432, 6.446, 16.436], [4.972, 10.049, 14.494], [3.828, 0.356, 23.3], [7.329, 0.355, 23.312], [5.584, 8.092, 23.887], [4.037, 9.08, 20.31], [3.841, 3.738, 21.279], [0.389, 1.311, 17.432], [5.427, 2.094, 19.723], [3.839, 9.278, 24.604], [9.411, 9.824, 18.67], [9.087, 1.687, 23.484], [0.474, 0.468, 19.494], [9.397, 2.773, 17.517], [3.851, 0.459, 19.505], [3.847, 5.65, 22.284], [3.907, 4.085, 13.802], [2.086, 1.691, 23.466], [7.033, 6.162, 20.334], [2.076, 7.185, 22.087], [5.691, 2.13, 17.702], [3.769, 1.147, 21.452], [9.338, 1.948, 19.609], [5.651, 0.003, 18.374], [2.098, 2.759, 21.644], [5.597, 4.664, 22.78], [0.654, 3.937, 17.973], [0.326, 0.353, 23.311], [5.578, 7.184, 22.081], [3.837, 6.836, 24.024], [5.207, 1.898, 15.717], [0.332, 9.273, 24.612], [7.566, 6.093, 16.453], [9.202, 8.124, 20.2], [7.326, 9.276, 24.612], [3.829, 6.524, 20.367], [2.096, 4.661, 22.782], [0.337, 6.833, 24.03], [7.366, 3.714, 21.247], [7.352, 5.648, 22.283], [0.353, 3.747, 21.241], [8.917, 7.023, 18.587], [2.15, 9.902, 18.968], [5.586, 9.756, 22.752], [3.596, 0.202, 15.78], [3.884, 8.908, 16.641], [0.063, 5.808, 18.415], [7.154, 5.591, 18.385], [5.605, 2.782, 21.682], [2.083, 8.087, 23.892], [3.653, 1.353, 17.598], [8.583, 8.273, 15.711], [0.407, 1.164, 21.462], [9.09, 7.18, 22.086], [9.08, 9.751, 22.766], [2.221, 7.982, 20.088], [5.135, 4.425, 15.498], [8.504, 8.038, 12.951], [4.696, 8.49, 12.84], [7.564, 0.417, 19.437], [7.039, 3.695, 14.722], [6.319, 1.525, 12.388], [6.023, 8.2, 16.101], [0.298, 6.398, 20.347], [2.13, 2.015, 19.548], [2.794, 6.814, 16.35], [5.911, 7.278, 18.221], [6.746, 6.802, 11.415], [2.64, 7.534, 14.222], [8.698, 3.814, 12.881], [8.593, 0.642, 15.373], [6.484, 8.019, 13.949], [7.335, 8.901, 20.354], [6.96, 1.224, 14.303], [10.082, 9.892, 16.102], [7.619, 1.808, 17.586], [4.82, 6.549, 15.682]]}, "structure_after_r2SCAN": {"cell_angstrom": [10.5, 10.5, 30.0], "elements": "Si O Si O O O O Si Si Si O Si Si O O O O O Si O O O Si Si O O Si O O Si Si O Si O O O O O Si O O Si O O O O O Si Si O O O O Si Si O O O O O O Si Si O O O O Si O Si O O O Hf Hf O Hf Hf O Hf Hf O O O O O O O O O Hf Hf Hf O O O O O O O Hf Hf Hf Hf O O O O Hf O O O Hf O O Hf O O O O O Hf O O O O O Hf O O O O Hf O Hf Hf Hf Hf O O O O O Hf Dy Dy Dy Dy O O Ce O O Dy O O O O O O O Ce Dy O O", "tags": "111110010000110110011101010101100001001110000101001011000001110010111011222111211211211111222111121211121212111112122212112122121112111112111221111111111111111111111", "positions_angstrom": [[6.282, 6.392, 9.981], [8.872, 5.928, 14.257], [1.727, 4.501, 10.942], [3.081, 1.267, 12.748], [5.118, 9.92, 11.356], [4.228, 0.771, 6.335], [3.615, 0.023, 8.689], [10.128, 6.238, 10.429], [8.544, 1.323, 6.451], [1.654, 8.799, 6.955], [7.317, 7.693, 6.432], [6.32, 3.353, 6.487], [8.704, 3.55, 11.241], [7.32, 3.423, 10.398], [10.498, 6.438, 8.876], [9.411, 4.763, 10.478], [0.049, 8.467, 13.886], [3.289, 8.769, 6.786], [4.272, 9.977, 7.304], [1.803, 9.842, 15.049], [0.501, 0.635, 12.548], [9.344, 2.09, 11.176], [1.027, 1.058, 6.166], [6.02, 3.111, 9.53], [3.034, 5.487, 8.352], [5.089, 2.001, 10.221], [7.544, 6.204, 7.075], [9.38, 7.43, 11.108], [8.376, 9.32, 8.315], [5.89, 0.765, 11.005], [8.558, 4.272, 14.359], [3.107, 3.1, 7.461], [0.102, 6.146, 7.296], [7.594, 2.522, 5.902], [7.888, 10.376, 6.035], [7.166, 0.472, 10.019], [9.104, 5.886, 6.768], [1.35, 9.315, 8.497], [1.997, 0.367, 11.974], [9.738, 10.363, 10.251], [1.066, 5.959, 11.137], [2.081, 4.222, 7.996], [1.308, 1.248, 7.772], [0.946, 4.78, 6.989], [2.177, 1.953, 5.388], [1.334, 3.555, 12.16], [8.712, 1.345, 8.095], [1.621, 8.707, 13.833], [7.343, 9.203, 7.035], [6.665, 4.953, 6.494], [3.12, 4.434, 16.599], [1.139, 9.95, 5.908], [8.497, 10.317, 12.609], [3.969, 5.551, 9.637], [8.544, 0.18, 9.219], [5.803, 9.532, 7.427], [6.145, 2.661, 7.965], [0.892, 7.412, 6.647], [7.179, 6.339, 8.653], [9.494, 3.596, 15.498], [1.482, 3.806, 9.463], [9.593, 0.586, 11.719], [2.012, 0.276, 8.883], [4.918, 3.121, 5.65], [3.32, 4.91, 10.941], [10.025, 1.533, 5.806], [1.905, 0.704, 10.41], [8.972, 6.709, 15.734], [5.428, 4.709, 9.557], [3.613, 2.255, 6.161], [4.738, 6.971, 9.754], [2.314, 9.314, 12.418], [2.12, 9.724, 22.633], [9.126, 8.052, 23.764], [0.387, 5.616, 22.155], [1.816, 7.037, 18.209], [9.146, 2.714, 21.52], [2.479, 2.905, 13.643], [9.136, 4.626, 22.661], [2.204, 2.788, 17.312], [5.612, 7.767, 20.028], [7.377, 6.807, 23.892], [2.282, 1.987, 15.426], [7.437, 1.19, 21.362], [5.625, 1.66, 23.338], [0.473, 9.042, 20.437], [8.849, 4.46, 18.335], [5.923, 4.122, 17.591], [10.459, 6.46, 16.333], [5.001, 10.035, 14.433], [3.868, 0.325, 23.171], [7.369, 0.324, 23.182], [5.624, 8.061, 23.757], [4.082, 9.061, 20.18], [3.887, 3.711, 21.149], [0.437, 1.305, 17.331], [5.498, 2.023, 19.604], [3.879, 9.247, 24.474], [9.447, 9.811, 18.53], [9.127, 1.656, 23.354], [0.513, 0.451, 19.38], [9.432, 2.755, 17.424], [3.896, 0.428, 19.381], [3.887, 5.619, 22.154], [3.932, 4.046, 13.701], [2.126, 1.66, 23.336], [7.069, 6.145, 20.209], [2.116, 7.153, 21.957], [5.729, 2.124, 17.585], [3.807, 1.12, 21.322], [9.366, 1.931, 19.476], [5.702, -0.04, 18.2], [2.14, 2.738, 21.528], [5.637, 4.633, 22.651], [0.687, 3.928, 17.861], [0.366, 0.322, 23.181], [5.618, 7.152, 21.951], [3.877, 6.805, 23.894], [5.236, 1.9, 15.602], [0.372, 9.242, 24.482], [7.598, 6.086, 16.358], [9.232, 8.111, 20.081], [7.366, 9.245, 24.482], [3.864, 6.503, 20.236], [2.136, 4.63, 22.652], [0.377, 6.801, 23.9], [7.406, 3.694, 21.109], [7.392, 5.617, 22.153], [0.394, 3.727, 21.109], [8.946, 7.004, 18.476], [2.186, 9.884, 18.854], [5.626, 9.725, 22.622], [3.612, 0.193, 15.688], [3.894, 8.886, 16.548], [0.094, 5.797, 18.302], [7.179, 5.562, 18.278], [5.651, 2.752, 21.564], [2.123, 8.056, 23.762], [3.699, 1.337, 17.488], [8.6, 8.288, 15.639], [0.442, 1.151, 21.336], [9.13, 7.149, 21.956], [9.12, 9.72, 22.636], [2.254, 7.96, 19.967], [5.155, 4.428, 15.393], [8.52, 8.047, 12.924], [4.711, 8.446, 12.806], [7.585, 0.406, 19.311], [7.072, 3.694, 14.643], [6.375, 1.54, 12.354], [6.042, 8.214, 16.046], [0.343, 6.387, 20.221], [2.173, 2.0, 19.426], [2.828, 6.805, 16.245], [5.927, 7.245, 18.105], [6.716, 6.765, 11.425], [2.676, 7.524, 14.119], [8.736, 3.832, 12.817], [8.704, 0.647, 15.263], [6.514, 8.055, 13.906], [7.365, 8.894, 20.224], [7.007, 1.235, 14.274], [10.14, 9.876, 16.061], [7.647, 1.785, 17.427], [4.857, 6.552, 15.561]]}, "notes_on_the_results": {"known_limit": "Where our DFT code holds a lanthanide's 4f shell in the core, it uses pslibrary's PAW files with an added f projector. That projector was set by agreement with VASP, so a repeat in VASP isn't wholly independent. "}, "run_times": ["melt and quench of 2 cells with the learned potential PET-MAD, 64 runs (165 atoms): 2,135 to 6,013 s each on 4 vCPUs (AMD EPYC, Intel Xeon).", "r²SCAN relaxation in our DFT code, 128 runs (165 atoms): 300 to 4,334 s each on 16 vCPUs (AMD EPYC, Intel Xeon).", "HSE06 single point in our DFT code, 4 runs (165 atoms): 596 to 1,143 s each on 16 vCPUs (AMD EPYC, Intel Xeon)."]}